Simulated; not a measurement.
{"formula": "C14H20MnN2O14", "space_group": "P-1", "property": "band gap", "method": {"name": "HSE06, without phonons or spin–orbit coupling", "program": "dft", "known_error": "In our tests on eight chalcogenides of divalent manganese, HSE06 missed the measured gap by 0.3 eV on average, and was about 1 eV too narrow in the one oxide."}, "notes": ["The least direct gap is taken within one spin.", "HSE06's band edges were sought on its k-mesh, at points where the ground state's bands lie at or near their edges, and where its own levels pointed to a narrower gap. So a place that symmetry doesn't fix is usually taken from those bands, and is only rough.", "Coordinates of k are in the reciprocal axes of the conventional cell.", "The remaining notes are on the crystal's structure and ground state.", "r²SCAN+U+rVV10 can choose the wrong magnetic order, or give one to a crystal that really has none."], "caution": "The crystal's structure or ground state is in some doubt; see the notes after the results.", "structure": {"cell": {"a": 7.229, "b": 7.186, "c": 10.471, "alpha": 90.79, "beta": 92.1, "gamma": 120.85}, "sites": [["N", "2i", 0.2196, 0.6873, 0.3038], ["H", "2i", 0.0824, 0.3105, 0.8261], ["H", "2i", 0.139, 0.8677, 0.8185], ["H", "2i", 0.1361, 0.2087, 0.5323], ["H", "2i", 0.1583, 0.7168, 0.5509], ["H", "2i", 0.2619, 0.4448, 0.9334], ["H", "2i", 0.2764, 0.8335, 0.9298], ["H", "2i", 0.392, 0.2646, 0.7147], ["H", "2i", 0.4168, 0.7788, 0.7304], ["H", "2i", 0.4959, 0.77, 0.047], ["H", "2i", 0.4472, 0.2328, 0.0935], ["Mn", "1a", 0, 0, 0], ["C", "2i", 0.1842, 0.1792, 0.2821], ["C", "2i", 0.2904, 0.2253, 0.5153], ["C", "2i", 0.3115, 0.7311, 0.5335], ["C", "2i", 0.3438, 0.2137, 0.3897], ["C", "2i", 0.3695, 0.7194, 0.4099], ["C", "2i", 0.433, 0.2581, 0.6169], ["C", "2i", 0.4577, 0.7661, 0.6336], ["O", "2i", 0.0275, 0.1986, 0.3077], ["O", "2i", 0.05, 0.6804, 0.3279], ["O", "2i", 0.1665, 0.2968, 0.8962], ["O", "2i", 0.2184, 0.1303, 0.1712], ["O", "2i", 0.2212, 0.9268, 0.9022], ["O", "2i", 0.2658, 0.6695, 0.195], ["O", "2i", 0.43, 0.7111, 0.9626]], "relaxed_in": "r²SCAN+U+rVV10 (U = 1.7 eV on Mn)", "starting_structure": "a measured one from the Crystallography Open Database"}, "values": {"band_gap_eV": 2.49, "gap_type": "indirect, but nearly direct", "valence_top_at": "zone-boundary point k = (0.5, −0.5, 0)", "conduction_bottom_at": "zone-boundary point k = (0.5, 0, −0.5)", "least_direct_gap_eV": 2.52, "least_direct_gap_at": "near k = (−0.26, 0.37, 0.08)", "sizes_of_the_largest_moments_within_atomic_spheres_μB": {"Mn": 4.3}}, "ground_state": {"method": "r²SCAN+U+rVV10", "program": "dft", "energy_above_hull_meV_per_atom": 263, "band_gap_eV": 1.33, "magnetic_order": "ferromagnetic", "kind_of_order_is_decided_in_this_method": false}, "notes_on_the_results": {"notes": ["Both edges belong to the majority spin.", "The remaining notes are on the crystal's structure and ground state.", "Its volume ends 7% smaller than in the measured structure from which it began. The calculation leaves out thermal and zero-point expansion.", "The magnetic order is undecided, since the lowest states are too close to rank with confidence. The spins lie 7.1 Å or more apart and hardly couple, so they would be paramagnetic at all but the lowest temperatures."]}, "run_times": {"this_property": ["HSE06 single point with band energies (51 atoms, 18 k-points, bands at 8 k-points, spin-polarised): 62 s on 16 vCPUs (AMD EPYC)."]}}